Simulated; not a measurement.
{"material": "amorphous Ge₂₉Si₁₃Te₄₂Se₁₆", "nominal_atomic_percent": {"Ge": 29.0, "Se": 16.0, "Si": 13.0, "Te": 42.0}, "how_its_cells_were_made": "A learned potential (a NEP) cooled 6 melts of about 100 atoms (starting temperature 1200 K) at 0.7 K/ps, under 0.3 GPa, and another, PET-MAD, annealed them. VASP, in r²SCAN+rVV10 without spin, then relaxed each glass's atoms and volume at 0 K. The melts were cooled under a load, which was chosen to bring six trial glasses near their measured densities. So fast a quench leaves more disorder than a real glass has, and the composition may really crystallise or unmix.", "cell": "Number 6 of 6. One cell's values scatter about the glass's.", "atoms_in_the_cell": {"Ge": 29, "Se": 16, "Si": 13, "Te": 42}, "structure": {"method": "A learned potential's quench, last relaxed in r²SCAN+rVV10 by our DFT code.", "cubic_cell_side_angstrom": 14.741, "positions_angstrom": {"Ge": [[13.24, 1.25, 2.39], [13.24, 12.71, 12.68], [13.55, 9.16, 11.4], [1.34, 6.26, 6.71], [12.09, 14.16, 1.13], [0.54, 1.87, 8.95], [2.16, 5.99, 3.44], [3.15, 1.55, 9.56], [6.08, 5.15, 8.0], [13.94, 8.64, 2.38], [5.26, 12.57, 8.98], [5.74, 6.36, 1.73], [0.44, 11.36, 4.91], [8.99, 7.68, 6.36], [4.54, 5.54, 11.47], [6.39, 2.37, 2.84], [11.48, 7.92, 2.43], [13.66, 5.2, 10.2], [10.77, 7.82, 9.94], [11.45, 3.92, 0.3], [8.34, 8.57, 2.82], [5.48, 3.36, 12.31], [9.15, 4.89, 4.11], [14.37, 2.32, 13.13], [9.92, 12.03, 9.77], [7.29, 6.49, 3.61], [13.79, 13.25, 4.16], [8.79, 13.92, 8.35], [6.14, 2.67, 0.25]], "Se": [[11.58, 12.35, 7.92], [0.53, 11.7, 7.27], [2.15, 7.79, 9.75], [0.94, 4.56, 11.27], [7.51, 0.11, 12.37], [0.13, 7.98, 12.96], [8.48, 11.86, 14.0], [3.46, 6.77, 13.25], [12.23, 5.99, 13.82], [2.92, 10.4, 12.05], [6.53, 10.12, 2.66], [5.06, 3.84, 4.34], [6.26, 9.16, 13.74], [3.36, 9.51, 0.95], [11.64, 12.91, 3.26], [13.82, 0.05, 9.68]], "Si": [[5.77, 13.94, 5.5], [4.05, 4.82, 2.53], [3.94, 12.46, 5.97], [12.32, 14.51, 7.97], [2.22, 8.21, 12.02], [2.63, 5.55, 10.06], [5.51, 8.73, 1.15], [6.74, 12.72, 12.75], [2.14, 13.32, 7.28], [11.91, 4.94, 11.85], [4.32, 10.41, 13.82], [13.5, 0.11, 5.95], [9.3, 13.95, 13.53]], "Te": [[3.52, 3.29, 0.66], [2.75, 13.5, 9.75], [8.78, 2.33, 3.99], [0.56, 4.55, 4.81], [6.42, 0.43, 9.18], [14.2, 8.93, 4.95], [3.22, 4.52, 7.86], [11.56, 5.36, 2.98], [7.32, 5.11, 0.13], [8.06, 12.98, 5.96], [14.38, 11.46, 10.7], [6.11, 6.99, 9.94], [3.32, 1.76, 12.14], [0.72, 14.64, 2.74], [14.55, 10.89, 1.19], [11.05, 9.34, 12.06], [13.37, 7.7, 9.14], [4.62, 12.9, 14.05], [9.84, 5.47, 10.5], [10.33, 1.31, 8.16], [5.42, 14.64, 3.12], [6.93, 3.25, 9.96], [5.41, 1.35, 6.75], [12.44, 2.05, 4.82], [1.2, 0.88, 6.44], [12.17, 11.15, 14.54], [0.77, 6.86, 1.4], [9.71, 0.64, 0.77], [9.16, 9.2, 8.44], [9.83, 5.26, 6.63], [6.58, 11.19, 10.79], [3.13, 7.7, 5.12], [0.3, 14.44, 13.31], [11.71, 2.49, 12.34], [13.55, 3.77, 8.03], [9.68, 8.42, 0.61], [11.06, 13.86, 11.64], [4.6, 10.53, 7.42], [10.29, 9.27, 4.48], [2.84, 11.64, 3.87], [6.43, 7.62, 5.77], [14.06, 3.3, 1.03]]}}, "density": {"method": "The volume that VASP's r²SCAN+rVV10 gave after the learned potential's quench.", "known_error": "It was about 4% under the measured density in 32 chalcogenide glasses and films.", "g_per_cm3": 4.71}, "thermal_conductivity": {"method": "Calculated by the harmonic theory of Allen and Feldman, in r²SCAN+rVV10 without spin, by our plane-wave PAW DFT code. That relaxed the cell's atoms again at its volume, to 0.003 eV/Å, and found its force constants by perturbation theory, at 300 eV and Γ. They were interpolated to 4×4×4 wavevectors, with the long-ranged forces of the Born charges. A mode's diffusivity sums its couplings to the others by the heat flux, and we gave that sum's delta function a Gaussian's standard deviation of 0.37 meV, which is four spacings of the lower half of the modes. The modes have Bose–Einstein statistics, and the structure is frozen at every temperature. Anharmonicity, the long free paths of sound waves, any electrons' heat and a film's interfaces are left out.", "known_error": "It usually reads low, and it failed its check on changes. For about 35 chalcogenide glasses and films at room temperature, it gave a median of about 0.75 of the measured value, and 0.6 to 1.15 for eight in ten. Most bulk selenides read about 0.7, as did Ge₂Sb₂Te₅, the best-measured film, while one laboratory's films and two Te-rich glasses mostly read high. It followed the changes among bulk Ge–Ga–Se glasses, but among like tellurides it did worse than assuming none. Other temperatures are unchecked, and many such glasses soften or crystallise below 600 K.", "at_300_k_w_per_m_k": 0.131, "along_x_y_and_z_at_300_k_w_per_m_k": [0.14, 0.12, 0.134], "by_temperature_w_per_m_k": {"100 K": 0.122, "150 K": 0.127, "200 K": 0.129, "250 K": 0.131, "300 K": 0.131, "400 K": 0.132, "500 K": 0.132, "600 K": 0.132}}, "dielectric_response": {"method": "Perturbation theory in r²SCAN+rVV10 by our DFT code, on one shifted k-point, with the ions' part from the harmonic modes at Γ. One soft mode can dominate that part in a cell.", "known_error": "These weren't checked against measurements, and defect levels in a quenched cell's gap can inflate them. In 99 chalcogenide cells the electronic constant was a median 6% above that of a method in VASP, and the static one 9%. In this cell, the program warned that the k-points may be too few for this response.", "electronic_dielectric_constant": 11.9, "static_dielectric_constant": 18.3, "mean_born_charges_e": {"Ge": 1.79, "Se": -1.65, "Si": 1.84, "Te": -1.18}}, "run_times": ["r²SCAN+rVV10 relaxation, perturbation theory with a field and Allen–Feldman sums in our DFT code (100 atoms): 1,104 s on 16 vCPUs (AMD EPYC)."]}